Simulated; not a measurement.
{"formula": "TlBiS2", "space_group": "R-3m", "property": "point defect", "of": {"defect": "Tl on Bi's site"}, "method": {"name": "DD-RSH-CAM supercell at one k-point, with the atoms held where r²SCAN+rVV10 left them after a search in PBEsol, and corrected for its size", "program": "VASP 6.6.1, with our DFT code for the band gap and the permittivities, our DFT code for the step to the valence-band top, and pydefect 0.10.1 for the correction", "known_error": "This sort of defect wasn't checked systematically, but donors' levels deeper than 0.1 eV were 0.4 eV from measured ones on average, and anion vacancies' 0.2 eV. Any check of this hybrid's levels against measurement, here or in the notes, used r²SCAN's step from the supercell's highest filled level to the valence-band top. None was repeated with the hybrid's own step, which is used here. That step is calculated in our DFT code, and is taken to be the same in VASP."}, "notes": ["Charges from 0 to −2 were calculated, in a supercell of 48 atoms whose images lie 11.3 Å apart. There, at one mean-value k-point, away from Γ, VASP relaxed nine defect structures with PBEsol, and then, with r²SCAN+rVV10, the best at each charge that the defect held. A relaxation stops, often at its first step in the second functional, once it is predicted to gain under 4 meV more in the first or 8 meV in the second, and that gain is counted. One that runs out of steps may have up to 50 meV left. The size correction (after Kumagai and Oba) uses a static permittivity of 63 to 101 by axis.", "Only the nearest neighbours are listed, so longer bonds may be left out.", "The remaining notes are on the crystal's structure and ground state.", "The ground state's two gaps alone don't show whether spin–orbit coupling has inverted the bands.", "Without spin–orbit coupling, the gap in r²SCAN+rVV10 of a compound of Pb, Bi or Po can be far wider than the real one, as it is in PbTe and Bi₂Te₃.", "With spin–orbit coupling a gap in r²SCAN+rVV10 is usually too narrow, unless the bands are inverted, so it needn't be nearer the real one than the gap without."], "structure": {"cell": {"a": 4.095, "c": 22.098}, "sites": [["Tl", "3a", 0, 0, 0], ["Bi", "3b", 0, 0, 0.5], ["S", "6c", 0, 0, 0.2376]], "relaxed_in": "r²SCAN+rVV10", "starting_structure": "a measured one from the Crystallography Open Database"}, "values": {"host_band_gap_eV": 0.68, "stable_charges": [0, -2], "further_charges_may_be_stable": true, "transition_levels": [{"charges": "0/-2", "above_valence_band_eV": 0.35, "below_conduction_band_eV": 0.32}]}, "ground_state": {"method": "r²SCAN+rVV10", "program": "our DFT code", "energy_above_hull_meV_per_atom": 0, "magnetic_order": "none"}, "notes_on_the_results": {"notes": ["VASP then ran DD-RSH-CAM on three of the defect's structures and on the perfect cell, with the atoms held. Those are the states that were stable in r²SCAN or might become so, and the hybrid hasn't tested any other charge. The valence-band top is the perfect cell's highest level, moved by DD-RSH-CAM's own step from its k-point to the true top, and the gap of 0.7 eV is DD-RSH-CAM's by our DFT code. These values leave out spin–orbit coupling, which narrows the ground state's gap by 0.52 eV. The step from the perfect cell's highest filled level to the valence-band top is 0.62 eV, by two DD-RSH-CAM runs in our DFT code on r²SCAN+rVV10's structures: the perfect supercell at its one k-point, and the crystal's own cell on a k-mesh. Having only one k-point shifts that level, usually downwards through the exact exchange, and counting the step from it cancels that error. DD-RSH-CAM's share of exact exchange falls from 100% at short range to 8% at long range, which is the inverse of the crystal's electronic permittivity, and is half way between at 0.4 Å.", "As the Fermi level rises through the gap, the defect's charge goes from 0 to −2. (0/−2) lies 0.35 eV above the valence-band top and 0.32 eV below the conduction-band bottom. It takes more than one electron at once (negative U), and there the charge −1 lies 0.16 eV higher. No positive state was found to be stable in the gap.", "Counting from the valence-band top, the study from r²SCAN+rVV10's energies, in HSE06's gap of 0.8 eV, has (0/−2) at 0.36 eV. That puts (0/−2) 0.47 eV below HSE06's conduction-band bottom.", "At a charge of −2, it has 6 S at 3.06 Å, where Bi had 6 S at 2.84 Å. At a charge of 0, it has 6 S at 2.77 Å, where Bi had 6 S at 2.84 Å.", "No run was made at a positive charge, since the search stops where PBEsol shows no level of the defect's own for more holes, so such a state isn't ruled out."]}, "run_times": {"this_property": ["Our DFT code, r²SCAN DFPT permittivity and Born charges with their ground state (4 atoms, 392 k-points, further k-points of its own for the field's response): 15 s on 16 vCPUs (AMD EPYC).", "Our DFT code, RPA@r²SCAN dielectric matrix at one q-point with its ground state (4 atoms, 4 k-points, 960 empty bands, 150 eV screening cutoff): 5 s on 16 vCPUs (Intel Xeon).", "Our DFT code, DD-RSH-CAM single point (4 atoms, 196 k-points): 25 s on 16 vCPUs (Intel Xeon).", "Our DFT code, DD-RSH-CAM's screened stand-in single point with band energies (4 atoms, 196 k-points, bands at 1 k-point): 29 s on 16 vCPUs (AMD EPYC).", "Our DFT code, r²SCAN single point, 2 runs (4 atoms): 3 s (100 k-points) and 3 s (392 k-points) on 4 vCPUs (AMD EPYC).", "Our DFT code, r²SCAN single point with band energies, 2 runs (4 atoms, 256 k-points): 3 s (bands at 14 k-points) and 5 s (bands at 150 k-points) on 4 vCPUs (AMD EPYC).", "Our DFT code, HSE06 single point with band energies (4 atoms, 196 k-points, bands at 1 k-point): 44 s on 16 vCPUs (Intel Xeon).", "Our DFT code, r²SCAN single point with band energies (4 atoms, 196 k-points, bands at 4 k-points): 7 s on 4 vCPUs (Intel Xeon).", "Our DFT code, r²SCAN DFPT Γ-point phonons, permittivity and Born charges with their ground state (4 atoms, 392 k-points, further k-points of its own for the field's response): 30 s on 16 vCPUs (Intel Xeon).", "Our DFT code, r²SCAN DFPT Γ-point phonons with their ground state (4 atoms, 1,728 k-points): 38 s on 16 vCPUs (Intel Xeon).", "pydefect, finite-size charge corrections, 10 runs: 2 to 3 s each on 4 vCPUs, summing to 25 s.", "Our DFT code, DD-RSH-CAM single point of the perfect supercell for the step to the valence-band top (48 atoms, 1 k-point): 29 s on 16 vCPUs (Intel Xeon).", "Our DFT code, DD-RSH-CAM single point with band edges for the step to the valence-band top (4 atoms, 196 k-points): 18 s on 16 vCPUs (Intel Xeon).", "Its runs, timed or not, include those on the perfect crystal, and the semilocal search for the defect's structures."]}}